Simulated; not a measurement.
{"formula": "La2TiVN5", "space_group": "Cmc2_1", "property": "spin–orbit splittings at the band edges", "method": {"name": "r²SCAN with spin–orbit coupling", "program": "dft", "known_error": "In our tests on 11 semiconductors with no atom heavier than tellurium, r²SCAN's split-off energies were typically 5% under the measured ones (in Carrier and Wei, arXiv:cond-mat/0403409), while its gaps are usually too narrow, and its spin splittings have had only one test against measurement (Sakano et al., arXiv:1205.3005)."}, "notes": ["The bands, and so the gap, were made self-consistent with spin–orbit coupling, with no atom moved.", "Coordinates of k are in the reciprocal axes of the conventional cell."], "values": {"r²SCAN_gap_without_the_coupling_eV": 1.04, "r²SCAN_gap_with_the_coupling_eV": 1.04, "valence_top_at": "Γ", "conduction_bottom_at": "zone-boundary point k = (0, 1, 0)", "valence_spin_splitting_meV": 0, "valence_spin_splitting_coefficient_α_eV_Å": 0.08, "conduction_spin_splitting_meV": 0, "conduction_spin_splitting_coefficient_α_eV_Å": "under 0.05"}, "structure": {"cell": {"a": 3.32, "b": 14.193, "c": 10.419}, "sites": [["La", "4a", 0, 0.1173, 0], ["La", "4a", 0, 0.1345, 0.358], ["Ti", "4a", 0, 0.21, 0.6479], ["V", "4a", 0, 0.4431, 0.2375], ["N", "4a", 0, 0.0399, 0.6583], ["N", "4a", 0, 0.2924, 0.0272], ["N", "4a", 0, 0.3231, 0.2909], ["N", "4a", 0, 0.3386, 0.6711], ["N", "4a", 0, 0.4979, 0.8839]], "relaxed_in": "r²SCAN", "starting_structure": "a calculated one from the Alexandria database"}, "ground_state": {"method": "r²SCAN", "program": "dft", "energy_above_hull_meV_per_atom": 27, "magnetic_order": "none"}, "notes_on_the_results": {"notes": ["Without the coupling, neither edge is a threefold level that lies clear of the other bands, so no split-off energy is given.", "Spins at the valence edge: the band's two branches lie within 1 meV of each other. Near Γ they part by 2αk, with a linear coefficient α of 0.08 eV Å along [0 1 0] and next to nothing across it. The spins keep mostly to one axis, along [1 0 0]. Their component along it makes up 98% of their squared length, with each direction of k weighted by its splitting squared. Rashba's pattern makes up 36% of the spins' squared length, with the same weights.", "Spins at the conduction edge: the band's two branches lie within 1 meV of each other. Near the zone-boundary point k = (0, 1, 0) they have no splitting that is linear in k, or one with a coefficient under 0.05 eV Å. The fit gives about 0.016, which is too small to be resolved here.", "The remaining notes are on the crystal's structure and ground state.", "At its size, the gap in r²SCAN is typically 20 to 40% too narrow, by our tests, and can be under half the real one."]}, "run_times": {"this_property": ["r²SCAN+SOC single point with band energies (18 atoms, 81 k-points, with a search for the band edges over many further k-points): 80 s on 16 vCPUs (AMD EPYC)."]}}